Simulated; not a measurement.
{"formula": "Ti2Pd5Pt", "space_group": "Pbam", "property": "orbital make-up of the electronic states", "method": {"name": "r²SCAN, with Löwdin's projections of the states", "program": "our DFT code", "known_error": "In our tests on 61 crystals, our DFT code and VASP agreed within 0.05 eV on a centre and 1 point on a share nine times in ten, but another choice of orbitals often changes a share by 10 to 60% of itself, and typically moves a centre by 0.1 eV, or by 0.3 for an early metal's d and 0.7 for a metal's p."}, "notes": ["Our DFT code projects the states on free atoms' orbitals, made orthogonal by Löwdin's method, and our own script averages over energy, so counts and shares are approximate.", "A shell's centre is the mean energy of the middle 80% of its filled states, over all its element's atoms, and its marks are the means around their 10% and 90% points. Its count includes its share of the bonds, so a formally empty shell has one too.", "Energies are from the Fermi level, and states are counted down to −12 eV, or −17 for Ti 3d. A shell may have gaps between its marks, so its centre is a mean and needn't be a level. Weight in a distant band can pull a mark far out, and the centre too.", "Densities of states are of both spins, and are converged to about 5%, except beside narrow peaks and in dips. Those at the Fermi level are averaged over about 0.1 eV, so beside a steep edge they take in its tail.", "The rest of the states lies in shells that aren't named, such as most elements' outer s, or in no orbital, as between the atoms. Most metals' empty p shells aren't projected on, so their neighbours' counts and shares take in part of that weight.", "These states are calculated without spin–orbit coupling, which would split Pt 5d."], "structure": {"cell": {"a": 5.521, "b": 11.043, "c": 3.885}, "sites": [["Ti", "4g", 0.2436, 0.3764, 0], ["Pd", "2b", 0, 0, 0.5], ["Pd", "4g", 0.2458, 0.1261, 0], ["Pd", "4h", 0.0049, 0.75, 0.5], ["Pt", "2d", 0, 0.5, 0.5]], "relaxed_in": "r²SCAN", "starting_structure": "a calculated one from the Alexandria database"}, "values": {"filled_shells": {"Ti 3d": {"electrons_per_atom": 2.7, "centre_eV": -3.19, "lower_mark_eV": -5.8, "upper_mark_eV": -1.0}, "Pd 4d": {"electrons_per_atom": 9.3, "centre_eV": -3.81, "lower_mark_eV": -5.7, "upper_mark_eV": -1.8}, "Pt 5d": {"electrons_per_atom": 9.0, "centre_eV": -4.15, "lower_mark_eV": -6.0, "upper_mark_eV": -1.7}}, "states_at_the_fermi_level_per_eV_per_atom": 0.29, "mean_states_per_eV_per_atom_in_ranges_from_the_fermi_level": {"−1.5 to 0 eV": 0.5, "−0.3 to 0 eV": 0.11, "0 to 0.3 eV": 1.19, "0 to 1.5 eV": 1.46}, "shares_at_the_fermi_level_percent": {"Ti 3d": 73, "Pd 4d": 14, "Pt 5d": 3, "the rest": 10}, "states_at_the_fermi_level_per_eV_per_atom_of_its_element": {"Ti 3d": 0.84, "Pd 4d": 0.065, "Pt 5d": 0.059}}, "ground_state": {"method": "r²SCAN", "program": "our DFT code", "energy_above_hull_meV_per_atom": 11, "magnetic_order": "none"}, "notes_on_the_results": {"notes": ["Within 1.5 eV of the Fermi level the density of states, per eV and atom and averaged over about 0.1 eV, is highest (2.45) at +0.35 eV. It stays above half of that from +0.18 to +1.03 eV. Within 1.5 eV of the Fermi level it is lowest (0.058) at −0.25 eV."]}, "run_times": {"this_property": ["Our DFT code, r²SCAN single point with density of states (16 atoms, 252 k-points, 1,224-point k-mesh for the density of states): 1.9 min on 16 vCPUs (Intel Xeon)."]}}